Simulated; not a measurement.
{"material": "amorphous SiO₂/largely crystalline HfO₂ with an oxide layer of 75% C and 25% Lu", "family": "dipole layers between amorphous silica and largely crystalline hafnia", "design": {"dopant": "Lu", "codopant": "C", "share": 75}, "added_cations_1e14_per_cm2": {"C": 5.44, "Lu": 1.81}, "method": "Learned potentials made this structure. NEP89 quenched the two films, and PET-MAD relaxed them, and then, with every mass set to 25 u, melted the middle of the stack at 5000 K, held it at 3200 K for 4.5 ps, cooled it to 1400 K in 9 ps and then to 100 K, and relaxed it. r²SCAN at 500 eV (PAW, Γ point, dipole correction) then relaxed it for up to 12 steps, towards 0.12 eV/Å. Atoms tagged 0 stayed where the potentials put them, and those tagged 2 moved as one body. The undoped stacks' and crystalline oxides' values were calculated beforehand in the DFT code, with the same PAW files. A threshold shift is the vacuum step of a blank, which is the same stack with a layer of HfO₂, less this stack's. In trials with C alone, no chain of bonds joined the silica to the hafnia in 12 of 16 cells. The shift of such a cell is that of two separate faces with the oxide between them, and not of a bonded gate stack. About half of the carbon was free CO₂.", "check_against_measurements": "This method missed its check: for six elements, differences between mean shifts were 0.32 V off, where 0.25 was allowed and predicting no change gives 0.44. That supports a large change's direction, and not its size. The other quantities are unchecked. No measured shift was compared for C. No measured shift was compared for Lu.", "limits": "There is no silicon channel, gate metal or fixed charge, and the layer was put at the interface by hand. The potentials have no explicit long-range electrostatics. PET-MAD's energies favour large dipoles more than r²SCAN's do, so it probably exaggerates differences between layers. The slab's free faces can set its gap. The melt's height is fixed by an assumed volume for each oxide, which the added thickness mostly repeats.", "note": "This is one small glass. Its step scatters from glass to glass by 0.6 to 1.2 V, depending on the layer, so only the mean of many is a prediction. A state's shares are as the DFT code divides it among the atoms, and another division would give other shares.", "zero_of_the_shifts": "The blank only adds HfO₂ to HfO₂, which should shift nothing, yet its vacuum step lies 0.26 ± 0.05 V from that of the stack with no layer, for an unknown cause. So the zero of these shifts is unsure by about that much, and those from the blank were mostly more negative than the measured ones.", "threshold_shift_of_all_cells_V": {"mean": -0.466, "standard_error": 0.112, "cells": 119, "mean_from_the_stack_with_no_layer": -0.196}, "r2SCAN": {"vacuum_step_hafnia_less_silica_eV": -0.868, "slab_gap_eV": 4.248, "highest_filled_state_shares": {"O": 0.92, "Si": 0.02, "Hf": 0.0, "C": 0.0, "Lu": 0.06}, "lowest_empty_state_shares": {"O": 0.48, "Si": 0.03, "Hf": 0.44, "C": 0.04, "Lu": 0.0}, "threshold_shift_V": -1.518, "largest_force_left_eV_per_angstrom": 0.427, "dopants": {"C": {"effective_coordination_number": 2.16, "oxygen_bond_angstrom": 1.183, "share_of_its_oxygens_on_Si": 0.08, "share_of_its_oxygens_on_Hf": 0.23}, "Lu": {"effective_coordination_number": 3.71, "oxygen_bond_angstrom": 2.091, "share_of_its_oxygens_on_Si": 1.0, "share_of_its_oxygens_on_Hf": 0.0}}, "Si_O_Si_bridges": 40, "oxygens_on_one_Si": 16, "O_O_bonds": 0}, "structure_from_the_learned_potentials": {"cell_angstrom": [10.5, 10.5, 30.0], "elements": "O Si Si Si O O O Si O O O Si Si O Si O Si Si Si O Si O O Si O O O Si Si O O O O O Si O O Si O O Si O O O O Si O O Si O O O O Si O Si O O O Si Si O O Si O O O O O O O O Hf O O Hf O O O O Hf O O Hf Hf O Hf O O O Hf O Hf O O O O O Hf O Hf O O O Hf O O Hf O O Hf Hf O O Hf O O O O Hf Hf O O O O Hf O Hf O O Hf O O O Hf O O O Hf O Hf O O Hf O O O C O O O O O Lu O O C C O C O C O O Lu C O", "tags": "11100011111001000110111001011001110001011000001100101011000001110010000121212211121221122211111221212111221211112122221122111122221211222222112111111111111111111111111", "positions_angstrom": [[3.593, 3.598, 12.36], [4.437, 4.541, 11.341], [6.669, 6.999, 9.17], [1.159, 3.825, 5.962], [6.919, 7.622, 5.978], [6.469, 1.469, 6.199], [0.009, 4.084, 9.823], [7.267, 4.103, 10.644], [3.485, 9.732, 11.299], [5.419, 0.786, 9.871], [2.168, 1.02, 13.065], [8.874, 3.632, 6.288], [10.361, 4.846, 8.463], [5.907, 5.179, 15.886], [3.841, 4.795, 5.766], [1.033, 4.197, 7.549], [7.846, 0.888, 6.877], [7.012, 1.042, 9.84], [3.974, 0.186, 9.959], [4.77, 3.497, 5.367], [7.041, 8.94, 11.507], [9.884, 1.454, 9.931], [2.972, 5.157, 16.865], [8.081, 8.376, 6.862], [1.217, 0.791, 8.199], [8.425, 8.217, 11.821], [1.856, 8.238, 7.38], [0.267, 5.224, 20.129], [0.296, 0.146, 9.382], [8.982, 2.022, 6.581], [10.392, 9.069, 8.831], [6.031, 4.251, 11.667], [3.093, 7.281, 14.074], [6.17, 7.932, 10.422], [2.26, 1.358, 7.096], [3.602, 4.779, 7.365], [3.718, 9.927, 8.589], [9.98, 2.912, 10.779], [2.317, 4.683, 5.174], [7.124, 2.654, 9.902], [1.615, 6.7, 13.812], [7.567, 8.204, 8.421], [1.594, 2.268, 5.947], [10.159, 4.002, 5.336], [4.715, 6.122, 5.444], [6.066, 3.047, 6.25], [4.141, 6.087, 11.428], [7.529, 10.454, 10.926], [0.318, 7.854, 7.855], [0.245, 6.421, 8.629], [10.15, 9.387, 14.436], [8.157, 9.908, 6.32], [1.047, 7.438, 12.482], [4.162, 3.597, 8.307], [8.666, 3.685, 11.416], [10.365, 8.357, 15.633], [7.372, 3.883, 5.726], [3.384, 2.216, 7.908], [7.768, 0.681, 8.462], [3.17, 9.232, 7.213], [5.41, 7.195, 6.454], [4.119, 3.962, 9.843], [7.276, 5.532, 9.745], [2.28, 0.41, 11.627], [5.585, 6.609, 7.969], [2.811, 0.039, 6.32], [2.88, 1.324, 10.406], [9.612, 7.793, 6.734], [8.996, 4.578, 7.61], [4.389, 8.449, 6.522], [5.712, 3.369, 7.822], [0.566, 2.757, 11.927], [4.266, 10.48, 24.398], [7.344, 6.71, 19.352], [5.738, 10.482, 23.013], [3.074, 10.403, 20.737], [2.973, 8.738, 24.77], [8.258, 6.98, 22.818], [4.885, 6.908, 19.044], [7.211, 8.687, 21.07], [8.54, 3.506, 20.79], [8.262, 3.481, 22.82], [9.792, 0.333, 18.987], [4.266, 3.481, 24.4], [6.85, 5.234, 23.304], [4.466, 9.007, 20.288], [6.217, 8.461, 19.256], [5.733, 6.982, 23.011], [0.167, 1.73, 24.821], [0.166, 8.732, 24.823], [6.043, 1.896, 19.458], [1.797, 10.499, 19.204], [8.702, 7.115, 20.762], [1.992, 8.716, 21.227], [1.725, 5.193, 20.86], [3.013, 10.482, 22.812], [5.414, 8.73, 24.826], [4.236, 5.245, 20.81], [9.518, 3.481, 24.401], [9.601, 5.268, 21.31], [1.6, 5.235, 23.299], [8.758, 7.939, 16.129], [9.751, 8.85, 20.696], [0.56, 6.996, 15.071], [1.603, 1.733, 23.297], [0.482, 6.984, 23.008], [5.944, 6.562, 14.027], [6.853, 1.731, 23.306], [2.163, 7.542, 18.95], [8.773, 8.56, 18.298], [1.942, 3.178, 13.244], [5.874, 5.197, 19.609], [5.738, 3.482, 23.014], [7.022, 5.059, 21.244], [1.602, 8.734, 23.296], [0.487, 10.483, 23.007], [0.164, 5.232, 24.823], [5.411, 5.232, 24.826], [9.621, 1.771, 20.993], [3.26, 3.403, 20.47], [9.516, 6.982, 24.4], [8.264, 10.475, 22.82], [4.815, 3.52, 19.041], [2.13, 2.998, 18.951], [1.866, 1.74, 21.193], [8.542, 0.011, 20.556], [3.011, 3.484, 22.816], [9.521, 10.479, 24.4], [8.224, 5.234, 24.774], [8.227, 1.734, 24.775], [0.643, 1.765, 19.556], [2.971, 5.237, 24.77], [2.728, 3.287, 15.516], [7.105, 1.808, 21.143], [6.851, 8.732, 23.304], [3.006, 6.991, 22.814], [0.485, 3.484, 23.008], [2.974, 1.734, 24.769], [4.263, 6.983, 24.399], [5.414, 1.731, 24.826], [3.285, 7.158, 20.44], [8.59, 4.65, 14.479], [8.224, 8.731, 24.776], [0.564, 8.762, 18.926], [7.061, 1.602, 13.755], [10.32, 6.619, 19.423], [4.892, 1.13, 14.425], [5.925, 5.879, 14.962], [10.357, 3.163, 14.597], [7.327, 3.506, 19.17], [10.242, 3.803, 19.474], [0.575, 8.88, 16.968], [1.58, 5.066, 13.645], [10.208, 8.934, 12.44], [6.706, 1.789, 17.042], [0.901, 10.23, 10.928], [7.839, 2.026, 16.886], [8.15, 8.302, 17.222], [6.869, 8.377, 17.217], [5.973, 1.344, 14.07], [4.373, 1.537, 20.52], [9.478, 3.924, 14.52], [5.961, 9.088, 12.664], [8.951, 2.261, 16.733], [4.263, 7.859, 12.463], [2.842, 4.234, 16.203], [6.833, 0.028, 19.218]]}, "structure_after_r2SCAN": {"cell_angstrom": [10.5, 10.5, 30.0], "elements": "O Si Si Si O O O Si O O O Si Si O Si O Si Si Si O Si O O Si O O O Si Si O O O O O Si O O Si O O Si O O O O Si O O Si O O O O Si O Si O O O Si Si O O Si O O O O O O O O Hf O O Hf O O O O Hf O O Hf Hf O Hf O O O Hf O Hf O O O O O Hf O Hf O O O Hf O O Hf O O Hf Hf O O Hf O O O O Hf Hf O O O O Hf O Hf O O Hf O O O Hf O O O Hf O Hf O O Hf O O O C O O O O O Lu O O C C O C O C O O Lu C O", "tags": "11100011111001000110111001011001110001011000001100101011000001110010000121212211121221122211111221212111221211112122221122111122221211222222112111111111111111111111111", "positions_angstrom": [[3.657, 3.409, 12.332], [4.46, 4.438, 11.367], [6.665, 6.989, 9.162], [1.159, 3.825, 5.962], [6.919, 7.622, 5.978], [6.469, 1.469, 6.199], [0.02, 4.059, 9.812], [7.293, 4.089, 10.647], [3.545, 9.67, 11.289], [5.42, 0.805, 9.868], [2.146, 0.865, 13.069], [8.874, 3.632, 6.288], [10.361, 4.846, 8.463], [5.937, 5.173, 16.18], [3.841, 4.795, 5.766], [1.033, 4.197, 7.549], [7.846, 0.888, 6.877], [7.02, 1.024, 9.844], [3.997, 0.162, 9.963], [4.77, 3.497, 5.367], [7.057, 8.862, 11.442], [9.928, 1.427, 9.989], [2.892, 4.766, 16.769], [8.081, 8.376, 6.862], [1.217, 0.791, 8.199], [8.414, 8.044, 11.567], [1.856, 8.238, 7.38], [0.243, 4.907, 19.779], [0.314, 0.14, 9.384], [8.982, 2.022, 6.581], [10.392, 9.069, 8.831], [6.06, 4.192, 11.671], [2.992, 7.298, 13.981], [6.084, 7.928, 10.379], [2.26, 1.358, 7.096], [3.602, 4.779, 7.365], [3.718, 9.927, 8.589], [10.013, 2.914, 10.813], [2.317, 4.683, 5.174], [7.157, 2.632, 9.911], [1.623, 6.478, 13.748], [7.567, 8.204, 8.421], [1.594, 2.268, 5.947], [10.159, 4.002, 5.336], [4.715, 6.122, 5.444], [6.066, 3.047, 6.25], [4.138, 5.973, 11.542], [7.507, 10.395, 10.904], [0.318, 7.854, 7.855], [0.245, 6.421, 8.629], [10.23, 9.126, 14.117], [8.157, 9.908, 6.32], [0.982, 6.963, 12.332], [4.162, 3.597, 8.307], [8.689, 3.69, 11.42], [10.346, 8.159, 15.386], [7.372, 3.883, 5.726], [3.384, 2.216, 7.908], [7.768, 0.681, 8.462], [3.17, 9.232, 7.213], [5.41, 7.195, 6.454], [4.131, 3.952, 9.843], [7.27, 5.528, 9.753], [2.305, 0.301, 11.624], [5.585, 6.609, 7.969], [2.811, 0.039, 6.32], [2.882, 1.267, 10.434], [9.612, 7.793, 6.734], [8.996, 4.578, 7.61], [4.389, 8.449, 6.522], [5.712, 3.369, 7.822], [0.581, 2.768, 11.98], [4.267, 10.159, 24.054], [7.322, 6.394, 19.012], [5.739, 10.16, 22.669], [3.077, 10.099, 20.408], [2.974, 8.416, 24.426], [8.259, 6.658, 22.475], [4.872, 6.611, 18.708], [7.201, 8.372, 20.733], [8.518, 3.187, 20.438], [8.263, 3.159, 22.476], [9.775, 0.011, 18.666], [4.267, 3.159, 24.057], [6.851, 4.912, 22.961], [4.454, 8.707, 19.951], [6.205, 8.157, 18.927], [5.734, 6.66, 22.667], [0.168, 1.409, 24.477], [0.168, 8.41, 24.48], [6.012, 1.573, 19.126], [1.798, 10.195, 18.883], [8.684, 6.794, 20.421], [1.972, 8.404, 20.869], [1.698, 4.858, 20.514], [3.014, 10.16, 22.468], [5.415, 8.408, 24.482], [4.218, 4.936, 20.451], [9.519, 3.159, 24.057], [9.592, 4.948, 20.968], [1.601, 4.914, 22.955], [8.72, 7.794, 15.794], [9.737, 8.533, 20.38], [0.509, 6.746, 14.941], [1.604, 1.411, 22.954], [0.483, 6.663, 22.664], [5.822, 6.48, 14.26], [6.854, 1.409, 22.962], [2.154, 7.227, 18.6], [8.684, 8.27, 18.002], [2.037, 2.987, 13.271], [5.85, 4.886, 19.245], [5.739, 3.16, 22.67], [7.009, 4.727, 20.883], [1.603, 8.412, 22.953], [0.488, 10.161, 22.664], [0.166, 4.911, 24.48], [5.412, 4.911, 24.483], [9.617, 1.462, 20.659], [3.237, 3.09, 20.124], [9.517, 6.66, 24.057], [8.265, 10.153, 22.476], [4.786, 3.2, 18.708], [2.117, 2.664, 18.598], [1.855, 1.435, 20.85], [8.525, -0.297, 20.22], [3.012, 3.162, 22.473], [9.522, 10.157, 24.056], [8.225, 4.912, 24.43], [8.228, 1.412, 24.432], [0.622, 1.445, 19.22], [2.972, 4.916, 24.426], [2.886, 2.833, 15.48], [7.1, 1.491, 20.8], [6.852, 8.41, 22.96], [3.007, 6.669, 22.471], [0.486, 3.162, 22.664], [2.975, 1.413, 24.426], [4.264, 6.662, 24.055], [5.416, 1.409, 24.483], [3.279, 6.856, 20.085], [8.755, 4.286, 14.765], [8.225, 8.409, 24.433], [0.573, 8.469, 18.66], [7.189, 1.232, 13.691], [10.3, 6.31, 19.084], [4.889, 0.891, 13.81], [5.877, 5.846, 15.232], [10.615, 2.899, 14.842], [7.308, 3.156, 18.81], [10.215, 3.492, 19.118], [0.532, 8.715, 16.709], [1.788, 4.849, 13.8], [10.282, 8.579, 12.148], [6.372, 1.438, 16.696], [0.963, 10.122, 10.877], [7.526, 1.476, 16.462], [8.091, 8.069, 16.9], [6.807, 8.108, 16.869], [6.04, 1.031, 13.728], [4.356, 1.224, 20.193], [9.686, 3.612, 14.792], [6.084, 8.977, 12.692], [8.652, 1.516, 16.234], [4.335, 7.784, 12.49], [2.874, 3.8, 16.156], [6.82, -0.278, 18.874]]}, "run_times": ["melt and quench of 2 cells with the learned potential PET-MAD, 64 runs (167 atoms): 2,391 to 5,762 s each on 4 vCPUs (AMD EPYC, Intel Xeon).", "r²SCAN relaxation, 122 runs (167 atoms): 195 to 1,183 s each on 16 vCPUs (AMD EPYC, Intel Xeon).", "HSE06 single point, 4 runs (167 atoms): 502 to 599 s each on 16 vCPUs (AMD EPYC).", "r²SCAN relaxation (167 atoms): 534 s on 16 vCPUs (AMD EPYC)."]}